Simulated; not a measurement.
{"formula": "CsTlGeBr2Cl2", "space_group": "I4mm", "property": "electric field gradients and quadrupole couplings", "method": {"name": "r²SCAN+rVV10", "program": "dft", "known_error": "In our tests on 74 crystals, 83 quadrupole couplings of various elements lay typically 10% from the measured ones, and within 25% four times in five, though small ones can be far off."}, "notes": ["The gradients are for atoms at rest. Vzz is the tensor's principal value of largest size. A coupling is the size of eQVzz/h, for the isotope's tabulated quadrupole moment Q (Stone, IAEA, INDC(NDS)-0833, 2021). A site's number counts its element's sites in the structure's order.", "Spin–orbit coupling is left out, which can move the gradients at and beside Tl. In our tests it moved some heavy elements' by next to nothing, and Bi's in Bi₂Se₃ by over half.", "We haven't compared a gradient at Tl with measurement, so the known error doesn't cover it.", "The remaining notes are on the crystal's structure and ground state.", "Without spin–orbit coupling, the gap in r²SCAN+rVV10 of a halide of Tl or Pb is typically about 10% too narrow."], "structure": {"cell": {"a": 5.188, "c": 17.107}, "sites": [["Cs", "2a", 0, 0, 0], ["Tl", "2a", 0, 0, 0.277], ["Ge", "2a", 0, 0, 0.642], ["Br", "2a", 0, 0, 0.4619], ["Br", "2a", 0, 0, 0.7952], ["Cl", "4b", 0, 0.5, 0.1429]], "relaxed_in": "r²SCAN+rVV10", "starting_structure": "a calculated one from the Open Quantum Materials Database"}, "values": {"sites": {"Cs": {"Vzz_1e21_V_per_m2": 0.56, "asymmetry": 0.0, "isotope": "133Cs", "quadrupole_coupling_size_MHz": 0.046, "highest_NQR_line_MHz": 0.01}, "Tl": {"Vzz_1e21_V_per_m2": -11.2, "asymmetry": 0.0}, "Ge": {"Vzz_1e21_V_per_m2": -2.45, "asymmetry": 0.0, "isotope": "73Ge", "quadrupole_coupling_size_MHz": 11.6, "highest_NQR_line_MHz": 1.94}, "Br1": {"Vzz_1e21_V_per_m2": 12.4, "asymmetry": 0.0, "isotope": "79Br", "quadrupole_coupling_size_MHz": 92.4, "highest_NQR_line_MHz": 46.2}, "Br2": {"Vzz_1e21_V_per_m2": 18.8, "asymmetry": 0.0, "isotope": "79Br", "quadrupole_coupling_size_MHz": 140, "highest_NQR_line_MHz": 70.2}, "Cl": {"Vzz_1e21_V_per_m2": 12.5, "asymmetry": 0.09, "Vzz_axis": "at right angles to c (towards a neighbouring Ge)", "isotope": "35Cl", "quadrupole_coupling_size_MHz": 24.8, "highest_NQR_line_MHz": 12.4}}}, "ground_state": {"method": "r²SCAN+rVV10", "program": "dft", "energy_above_hull_meV_per_atom": 42, "magnetic_order": "none"}, "notes_on_the_results": {"notes": ["Among the atoms of Cl, Vzz lies along 2 different directions.", "By Löwdin's projections, Cl's p orbital along the axis of Vzz holds 1.62 electrons, and the two across it 1.87 each on average. These counts move charge from anions to cations, so they compare only between sites with like neighbours, and to about 0.03 electron. In our tests such counts followed large changes of a gradient, but not always those of about 10%."]}, "run_times": {"this_property": ["r²SCAN+rVV10 single point with electric field gradients (7 atoms, 147 k-points): 33 s on 4 vCPUs (Intel Xeon).", "r²SCAN+rVV10 single point (7 atoms, 147 k-points): 37 s on 4 vCPUs (Intel Xeon).", "Together these used 4.7 vCPU-minutes."]}}